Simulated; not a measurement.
{"formula": "SrTiO3", "space_group": "Pm-3m", "property": "a dopant's or impurity's charge states, levels and formation energy", "of": {"defect": "Ba on Sr's site"}, "series": ["Guests on Sr's site in SrTiO3 (Pm-3m)", "Ba on Sr's site in different crystals"], "results": {"r²SCAN": {"method": {"name": "r²SCAN supercell at one k-point, searched from several starting structures in PBEsol, corrected for its size, and set against HSE06's band edges, with the energies of the states that are stable or nearly so from a larger supercell of 130 atoms", "program": "VASP 6.6.1 for the supercells and the alignment of the band edges, and our DFT code for the host's permittivities, gap in HSE06 and competing phases, with our own scripts for the search, the relaxations and the size correction", "known_error": "As it's run here, against 16 measured levels of s and p elements on a site (12 in Si or Ge), this method was 0.09 eV off on average, or 7% of the gap (34% at worst), where guessing mid-gap is 31% off. That passed our mark. It gave no value for 2 more. The tests of the method as it's run here weren't blind: the calculation, and our rules for which values count, were refined after results on those cases had been seen, though nothing was fitted to them. Formation energies were checked only for 8 interstitial 3d metals in Si, and were 0.43 eV (16%) from measured ones on average, and mostly too low.", "formation_energies": "They are VASP's, all raised by 0.03 eV, which is our DFT code's difference from it on single points at a charge of 0, each with its own elements. That is because VASP's PAW files here are lighter. At a charge of +2 the shifted energy still lies about 0.13 eV above our DFT code's."}, "values": {"host_band_gap_in_HSE06_eV": 3.33, "stable_charges": [0], "further_charges_may_be_stable": true, "transition_levels": [], "formation_energy_with_fermi_level_at_valence_band_top_eV": {"0": 0.12}, "formation_energy_with_fermi_level_in_mid_gap_eV": 0.12, "growth_for_these_energies": {"favours_the_defect": "most", "chemical_potentials_from_elements_at_0_K_eV": {"Ba": -4.87, "Sr": -5.08}, "in_equilibrium_with": ["solid BaTiO₃ from the Materials Project"]}}, "bader_charges": {"method": "Bader's partition of r²SCAN's density in our DFT code, on VASP's structures and spins, in units of e. They are usually much smaller than formal charges.", "by_the_cell's_charge": {"+2": {"guest": 1.57, "atom_that_it_replaces": 1.63, "nearest_neighbours": [{"element": "O", "count": 12, "mean_charge": -1.2, "in_the_perfect_crystal": -1.32}]}, "0": {"guest": 1.55, "atom_that_it_replaces": 1.63, "nearest_neighbours": [{"element": "Ti", "count": 8, "mean_charge": 2.33, "in_the_perfect_crystal": 2.34}, {"element": "O", "count": 12, "mean_charge": -1.32, "in_the_perfect_crystal": -1.32}]}}}, "second_code": {"method": "Our DFT code repeated the stable states in r²SCAN as single points on VASP's structures and spins, with its own PAW files and its own energies of the elements. It then searched each for a lower electronic state, with the spin free and the atoms held. The structures, the band edges, any change in a larger supercell and any hydrogen-like estimate are taken from the first calculation, so those aren't checked.", "formation_energy_from_the_elements_in_mid_gap": {"VASP_eV": 0.3, "dft_eV": 0.33, "difference_as_percent": 8.9}, "search_by_charge": {"+2": "It found no state more than 0.05 eV lower.", "0": "It found no state more than 0.05 eV lower."}}}, "HSE06": {"method": {"name": "HSE06 supercell at one k-point, with the atoms relaxed from where r²SCAN left them after a search in PBEsol, and corrected for its size, with r²SCAN's changes of energy in a larger supercell of 130 atoms", "program": "Our DFT code, after the semilocal runs in VASP 6.6.1, with our own scripts for the search, the relaxations and the size correction", "known_error": "As it's run here, against 18 measured levels of s and p elements on a site (13 in Si or Ge), this method was 0.08 eV off on average, or 9% of the gap (36% at worst), and mostly too high, where guessing mid-gap is 32% off. That passed our mark. The tests of the method as it's run here weren't blind: the calculation, and our rules for which values count, were refined after results on those cases had been seen, though nothing was fitted to them."}, "values": {"host_band_gap_eV": 3.33, "stable_charges": [0], "further_charges_may_be_stable": true, "transition_levels": []}}, "DD-RSH-CAM": {"method": {"name": "DD-RSH-CAM supercell at one k-point, with the atoms relaxed from where r²SCAN left them after a search in PBEsol, and corrected for its size, with r²SCAN's changes of energy in a larger supercell of 130 atoms", "program": "Our DFT code, after the semilocal runs in VASP 6.6.1, with our own scripts for the search, the relaxations and the size correction", "known_error": "As it's run here, against 16 measured levels of s and p elements on a site (13 in Si or Ge), this method was 0.10 eV off on average, or 10% of the gap (42% at worst), and mostly too high, where guessing mid-gap is 31% off. That passed our mark. It gave no value for 2 more. The tests of the method as it's run here weren't blind: the calculation, and our rules for which values count, were refined after results on those cases had been seen, though nothing was fitted to them."}, "values": {"host_band_gap_eV": 4.27, "stable_charges": [0], "further_charges_may_be_stable": true, "transition_levels": []}}}, "agreement": "The functionals r²SCAN, HSE06 and DD-RSH-CAM agree that this defect stays neutral, with no donor or acceptor level. Further charges may be stable in each. These results aren't independent: the hybrids start from r²SCAN's structures and spins, or from each other's, and try no other charge, and r²SCAN takes HSE06's band edges.", "formation_energy_from_the_elements_in_mid_gap": {"about": "The guest comes from its element at 0 K, and any atom that it replaces returns to its own, so no compound limits their chemical potentials. The Fermi level is in the middle of HSE06's gap, and each method has its own lowest charge there. The elements have r²SCAN's structures and magnetic orders in each method, but for weak moments and moves worth under 0.05 eV, and any change that r²SCAN found in a larger supercell is added in each. Unless it's noted otherwise, the r²SCAN and rev-vdW-DF2 values are VASP's, shifted by our DFT code's difference from it on single points in r²SCAN. The HSE06 value comes from the same code and supercells as its levels, with no dispersion forces. The rev-vdW-DF2 value comes from single points in VASP on r²SCAN's structures and spins, at each charge within 0.5 eV of the lowest in r²SCAN. HSE06's and rev-vdW-DF2's formation energies haven't been checked against measurements.", "r²SCAN": {"program": "VASP, shifted towards our DFT code", "charge": 0, "energy_eV": 0.33}, "HSE06": {"program": "our DFT code", "charge": 0, "energy_eV": 0.32, "by_charge_with_fermi_level_at_valence_band_top_eV": {"0": 0.32}}, "rev-vdW-DF2": {"program": "VASP, shifted towards our DFT code", "charge": 0, "energy_eV": 0.25}, "agreement": {"on_the_sign": "they agree", "spread_eV": 0.08, "spread_as_percent_of_the_mean_size": 27}}, "explaining_quantities": {"about": "These are for the first supercell, and the charges that came out stable, except those whose energy is only an estimate. Each functional relaxes from the last one's structure, and stops once it's predicted to gain under 8 meV more (16 in r²SCAN, after its first step), so distances may be a few hundredths of an Å off its own minimum, or still the last one's. One k-point can split bonds that should be equal, by as much as 6% for a soft centre in a narrow gap, and so a splitting of that size doesn't show a real distortion. A guest's move off its site may be false too. Orbitals are Kohn–Sham ones at the supercell's one k-point, which misses the band edges, and count from that functional's own valence-band top with no correction for the cell's charge, so they aren't transition levels. The nearest atoms needn't all be bonded.", "host_band_edges_on_r²SCAN's_structure_with_the_mean_potentials_aligned": {"r²SCAN": {"valence_band_top_eV": 0.0, "conduction_band_bottom_eV": 2.24}, "HSE06": {"valence_band_top_eV": -0.7, "conduction_band_bottom_eV": 2.63}}, "r²SCAN": {"moments_and_shares": "within VASP's atomic spheres", "nearest_atoms_of_the_replaced_atom_Å": {"O": [2.76, 2.76, 2.76, 2.76, 2.76, 2.76, 2.76, 2.76, 2.76, 2.76, 2.76, 2.76]}, "by_charge": {"+2": {"is_settled": false, "nearest_atoms_Å": {"O": [2.64, 2.68, 2.7, 2.73, 2.75, 2.75, 2.78, 2.8, 2.81, 2.82, 2.83, 2.85]}, "guest_off_its_site_Å": 0.08, "largest_move_of_a_host_atom_Å": 0.74, "the_cell's_moment_μB": 0, "highest_filled_orbital": {"eV": -0.29, "percent_on_the_guest": 0}, "lowest_empty_orbital": {"eV": 2.5, "percent_on_the_guest": 0}}, "0": {"no_atom_moved_in_this_functional": true, "nearest_atoms_Å": {"O": [2.79, 2.79, 2.79, 2.79, 2.79, 2.79, 2.79, 2.79, 2.79, 2.8, 2.8, 2.8]}, "guest_off_its_site_Å": 0.0, "largest_move_of_a_host_atom_Å": 0.04, "the_cell's_moment_μB": 0, "highest_filled_orbital": {"eV": -0.18, "percent_on_the_guest": 0}, "lowest_empty_orbital": {"eV": 2.62, "percent_on_the_guest": 0}}}}, "HSE06": {"moments_and_shares": "Hirshfeld's and Voronoi's, in our DFT code", "nearest_atoms_of_the_replaced_atom_Å": {"O": [2.76, 2.76, 2.76, 2.76, 2.76, 2.76, 2.76, 2.76, 2.76, 2.76, 2.76, 2.76]}, "by_charge": {"+2": {"is_settled": false, "nearest_atoms_Å": {"O": [2.52, 2.68, 2.72, 2.74, 2.76, 2.77, 2.78, 2.8, 2.81, 2.82, 2.88, 2.91]}, "guest_off_its_site_Å": 0.09, "largest_move_of_a_host_atom_Å": 1.13, "the_cell's_moment_μB": 0, "highest_filled_orbital": {"eV": -0.29, "percent_on_the_guest": 0}, "lowest_empty_orbital": {"eV": 3.84, "percent_on_the_guest": 0}}, "0": {"no_atom_moved_in_this_functional": true, "nearest_atoms_Å": {"O": [2.79, 2.79, 2.79, 2.79, 2.79, 2.79, 2.79, 2.79, 2.79, 2.8, 2.8, 2.8]}, "guest_off_its_site_Å": 0.0, "largest_move_of_a_host_atom_Å": 0.04, "the_cell's_moment_μB": 0, "highest_filled_orbital": {"eV": -0.19, "percent_on_the_guest": 0}, "lowest_empty_orbital": {"eV": 3.74, "percent_on_the_guest": 0}}}}, "DD-RSH-CAM": {"moments_and_shares": "Hirshfeld's and Voronoi's, in our DFT code", "nearest_atoms_of_the_replaced_atom_Å": {"O": [2.76, 2.76, 2.76, 2.76, 2.76, 2.76, 2.76, 2.76, 2.76, 2.76, 2.76, 2.76]}, "by_charge": {"+2": {"is_settled": false, "nearest_atoms_Å": {"O": [2.52, 2.69, 2.72, 2.74, 2.75, 2.76, 2.77, 2.79, 2.82, 2.83, 2.88, 2.93]}, "guest_off_its_site_Å": 0.1, "largest_move_of_a_host_atom_Å": 1.18, "the_cell's_moment_μB": 0, "highest_filled_orbital": {"eV": -0.28, "percent_on_the_guest": 0}, "lowest_empty_orbital": {"eV": 4.77, "percent_on_the_guest": 0}}, "0": {"nearest_atoms_Å": {"O": [2.79, 2.79, 2.79, 2.8, 2.8, 2.8, 2.8, 2.8, 2.8, 2.8, 2.8, 2.8]}, "guest_off_its_site_Å": 0.0, "largest_move_of_a_host_atom_Å": 0.04, "the_cell's_moment_μB": 0, "highest_filled_orbital": {"eV": -0.19, "percent_on_the_guest": 0}, "lowest_empty_orbital": {"eV": 4.69, "percent_on_the_guest": 0}}}}}, "structure": {"host": {"relaxed_in": "r²SCAN", "relaxed_by": "our DFT code", "cell": {"a": 3.907}, "sites": [["Sr", "1a", 0, 0, 0], ["Ti", "1b", 0.5, 0.5, 0.5], ["O", "3c", 0, 0.5, 0.5]], "starting_structure": "a measured one from the Crystallography Open Database"}, "defect_in_r²SCAN": {"supercell_vectors_Å": [[3.907, 7.813, 3.907], [3.907, 3.907, -7.813], [-3.907, 7.813, -3.907]], "the_16_nearest_atoms_from_the_guest_by_charge_Å": {"+2, not settled": [["O", 0.38, 1.38, 2.21], ["O", 1.49, 0.32, 2.2], ["O", -1.95, 0.06, -1.87], ["O", 2.04, -1.81, 0.1], ["O", 0.01, -2.0, -1.89], ["O", -1.79, 2.09, 0.1], ["O", 1.98, 0.04, -1.96], ["O", 0.04, 2.02, -1.95], ["O", -1.99, -1.99, 0.06], ["O", 0.02, -1.99, 2.0], ["O", -2.02, 0.04, 1.98], ["O", 2.01, 2.01, 0.09], ["Ti", 1.91, -1.92, -1.93], ["Ti", -1.98, -1.88, -1.91], ["Ti", -1.95, 1.97, -1.9], ["Ti", 1.94, 1.99, -1.9]], "0": [["O", 0.0, 1.98, -1.97], ["O", 1.98, -1.97, 0.0], ["O", -1.97, -1.98, 0.0], ["O", -1.97, 0.0, -1.97], ["O", 0.01, -1.97, -1.98], ["O", 0.01, -1.97, 1.98], ["O", -1.97, 0.0, 1.98], ["O", -1.97, 1.98, 0.0], ["O", 0.0, 1.98, 1.97], ["O", 1.98, 0.0, -1.97], ["O", 1.98, 1.98, 0.0], ["O", 1.98, 0.01, 1.98], ["Ti", 1.96, 1.95, 1.97], ["Ti", -1.96, 1.95, -1.97], ["Ti", 1.96, 1.96, -1.96], ["Ti", -1.97, -1.95, 1.96]]}}}, "notes": {"on all the methods": ["The perfect crystal gains by a distortion that a defect or a carrier set off in another calculation, so it is probably unstable at 0 K. These numbers count from the undistorted form, and a state whose cell has taken up that distortion comes out too low.", "Charges from +2 to −2 were calculated, in a supercell of 60 atoms whose images lie 9.6 Å apart. There, at one mean-value k-point, away from Γ, VASP relaxed 33 defect structures with PBEsol, and then, with r²SCAN, the best at each charge that the defect held. A relaxation stops, often at its first step in the second functional, once it is predicted to gain under 4 meV more in the first or 8 meV in the second (16 after its first step), and that gain is counted. One that runs out of steps may have up to 50 meV left. The size correction (after Kumagai and Oba) uses a static permittivity taken as over 200. In our DFT code's perturbation theory with r²SCAN a polar vibration is imaginary, at 91i cm⁻¹, so the crystal has no static permittivity of its own, and that vibration is taken as real and very soft. Of the structures in PBEsol, 16 began from random distortions, at charges of +2 and 0, and twelve of these came to no usable end. Where PBEsol left other forms near the best there, the lowest few were relaxed in r²SCAN too. That stage found no clearly lower state that is counted.", "An electron that might trap itself beside it wasn't sought.", "This Ba has no valence electron left to give once the defect's charge is 0, so at +2 the further holes are on the host's atoms.", "Only the nearest neighbours are listed, so longer bonds may be left out.", "Every value leaves out spin–orbit coupling, which in r²SCAN narrows the host's gap by 0.02 eV (1%).", "The host was relaxed with its symmetry kept. On a coarser k-mesh that both codes took, VASP's gap with the supercell's PAW files differs from our DFT code's in HSE06 by −0.077 eV (−2.3%), and in DD-RSH-CAM by −0.089 eV (−2.1%). The conduction-band bottom is set by our DFT code's gap, so depths below it from VASP's cells would change by as much against VASP's own.", "DD-RSH-CAM's share of exact exchange comes from the electronic permittivity in r²SCAN, and wasn't made self-consistent. Fitted to the screening in the random-phase approximation on r²SCAN's bands, its inverse range is 1.43 Å⁻¹.", "The search can still miss a lower structure. In 91 settled defects of a random sample, twelve further random starting structures at each charge that they held lowered the least energy at some Fermi level by over 0.1 eV in 11, in r²SCAN's first supercell. The median of those falls was 0.4 eV (17% of the gap), and the largest 1.9 eV. Counting unstable charges too, 27 of 424 states fell by over 0.1 eV. This record's values include no such further random structures.", "To scale any error here, 0.1 eV is 3% of this crystal's gap in HSE06. The tests and other runs of ours that the methods' notes cite mostly used earlier builds of the programs."], "on r²SCAN": ["Aligned by the mean electrostatic potential, HSE06's valence-band top lies 0.70 eV below r²SCAN's, and its conduction-band bottom 0.39 eV above r²SCAN's, whose gap is 2.24 eV with the supercell's settings. Unless it is said below, a deep level stays put while those edges move, so its depth changes by that edge's shift.", "With r²SCAN, VASP also relaxed the states that are stable or nearly so in a larger supercell, of 130 atoms whose images lie 12.4 Å apart, and corrected them likewise. That changed their energies by −0.35 eV at +2, −0.02 eV at +1 with the hole trapped and 0.00 eV at 0. The results include those changes, while the structures are the first cell's. Any other charge takes the change of the nearest one that was repeated without a trapped carrier. Counting from the valence-band top, the first cell alone gave (+1/0) at 0.12 eV. Not all of that is settled. A still larger cell might move (+2/0) by up to as much again, either way.", "At a charge of 0, it has 12 O at 2.79 Å and 8 Ti at 3.40 Å, where Sr had 12 O at 2.76 Å and 8 Ti at 3.38 Å. At a charge of +2, it has 12 O at 2.64 to 2.85 Å, where Sr had 12 O at 2.76 Å, and 2 O atoms have moved 0.6 to 0.7 Å off their sites, and two O have formed a bond of 1.53 Å.", "These further numbers aren't settled. The distortion that traps the hole costs 0.68 eV, so that its light would peak at 2.51 eV.", "At a charge of +2, but for the move of the valence-band top to HSE06's, holes are bound hardly more deeply than in the perfect crystal, if at all, and may lie on the host. So that charge isn't counted. Whether a charge more positive than 0 is stable isn't known, since that turns on an energy that this method can't give.", "These numbers aren't settled, and are only for information. With the Fermi level at the valence-band top, the formation energy came out at −0.29 eV at a charge of +2 and −0.02 eV at +1. Counted from the valence-band top, the runs put the level (+2/0) at 0.20 eV.", "O₂ is taken as no richer than at 1000 K and 1 bar, and all else is at 0 K.", "In such a compound of Ti, HSE06's gap may be too wide as well as too narrow, and the levels' depths err with it. The edges' error also passes into the formation energies of charged states, and of those with a shallow or localised carrier.", "The chemical potentials rest on energies at 0 K in r²SCAN, by our DFT code, of the elements, the host and any competing phases, each relaxed within its symmetry and searched for lower magnetic states in small cells. Those phases were picked from lists of known and predicted crystals by earlier calculations and learned potentials' estimates, so one may have been missed. Unmeasured cells that seem to be only the host with a little of the guest weren't counted.", "The formation energy depends only on the difference between the two chemical potentials, and other pairs may give the same.", "Between the charges +2 and 0 this Ba's Bader charge changes by only 0.02 e, so the carriers that make that difference probably lie mostly on the host's atoms."], "on HSE06": ["Our DFT code then relaxed the perfect cell and three of the defect's structures in HSE06, on the same lattice. The perfect cell's atoms hardly moved. The valence-band top is the perfect cell's highest level, moved by HSE06's step from its k-point to the true top, and the gap of 3.3 eV is HSE06's by our DFT code.", "The study in r²SCAN has these doubts. At a charge of +2, but for the move of the valence-band top to HSE06's, holes are bound hardly more deeply than in the perfect crystal, if at all, and may lie on the host. So that charge isn't counted. Whether a charge more positive than 0 is stable isn't known, since that turns on an energy that this method can't give. The hybrid started only from its structures, so a level beside a charge of +2 isn't settled here either.", "At a charge of +2, some of the holes are in a bond between the host's own O atoms. In HSE06 the lowest such bond that we found in the perfect crystal, calculated likewise, has its own level (+2/0) 0.53 eV above the valence-band top. The defect's state in HSE06 lies 0.14 eV higher than it would with such holes in such bonds far away, so they are taken as the host's, and that method counts no charge from +2 up. Whether a charge more positive than 0 is stable isn't known.", "At each structure's end our DFT code searched for a lower electronic state, with the net spin free. The atoms were held in that search, so it can miss a state that is lower only once they have moved. For the states that count it found none more than 0.03 eV lower.", "With r²SCAN, VASP also relaxed the states that are stable or nearly so in a larger supercell, of 130 atoms whose images lie 12.4 Å apart, and corrected them likewise. That changed their energies by −0.35 eV at +2, −0.02 eV at +1 and 0.00 eV at 0. HSE06 wasn't run in that cell, and its energies at those charges are given the same changes. A still larger cell might move a level by up to as much again, either way. Any other charge takes the change of the nearest one that was repeated without a trapped carrier. Where its own hole is spread and not trapped, that state takes the change of the one without it.", "As the Fermi level rises through the gap, the defect's charge seems to go from +2 to 0. (+2/0) isn't settled, and came out 0.46 eV above the valence-band top and 2.87 eV below the conduction-band bottom. It takes more than one electron at once (negative U), and there the charge +1 lies 0.35 eV higher. No negative state was found to be stable in the gap.", "Counting from the valence-band top, the study from r²SCAN's energies, in the same gap, has (+2/0) at 0.20 eV. Not all of that study's levels are settled.", "At a charge of 0, it has 12 O at 2.79 Å and 8 Ti at 3.40 Å, where Sr had 12 O at 2.76 Å and 8 Ti at 3.38 Å. At a charge of +2, it has 12 O at 2.52 to 2.91 Å, where Sr had 12 O at 2.76 Å, and one O atom has moved 1.1 Å off its site, and two O have formed a bond of 1.47 Å.", "The defect's own relaxation in HSE06 gained 0.17 eV at +2, 0.05 eV at +1 and 0.00 eV at 0.", "The following capture's numbers are only for information, and aren't settled, since one of its two states isn't counted as stable. At a charge of +2 the defect can capture an electron from the conduction-band bottom, which frees 2.52 eV. Its luminescence isn't settled, since with the atoms held the charge of +1 didn't stay on the defect, so these numbers are only for information. The atoms then move, by 6.1 amu^½ Å in mass-weighted distance, and give 3.40 eV to phonons, which is more than that, so it gives off no light. Of that relaxation, 0.26 eV is the correction for the cell's size, mostly for the ions' polarisation beyond it. The motion and its forces are only those within the cell. Any error in HSE06's gap passes into these energies. So this capture's relaxation may include a step from one well to another, which one pair of parabolas doesn't describe, and no phonon energy, Huang–Rhys factor, barrier or width is given. This capture is at the level (+2/+1), 0.81 eV above the valence-band top and 2.52 eV below the conduction-band bottom. That isn't among the levels above, since the state at a charge of +1 misses being stable by 0.35 eV where it comes nearest. In that state, with one unpaired electron and 63% of the atoms' spin on one O, it has 12 O at 2.77 to 2.81 Å and 3 Ti at 3.38 Å, where Sr had 12 O at 2.76 Å and 3 Ti at 3.38 Å.", "In such a compound of Ti, HSE06's gap may be too wide as well as too narrow, and the levels' depths err with it."], "on DD-RSH-CAM": ["Our DFT code then relaxed the perfect cell and three of the defect's structures in DD-RSH-CAM, on the same lattice. The perfect cell's atoms hardly moved. The valence-band top is the perfect cell's highest level, moved by DD-RSH-CAM's step from its k-point to the true top, and the gap of 4.3 eV is DD-RSH-CAM's by our DFT code. DD-RSH-CAM's share of exact exchange falls from 100% at short range to 18% at long range, which is the inverse of the crystal's electronic permittivity, and is half way between at 0.3 Å. Where a band edge is made of d levels whose shell isn't full, DD-RSH-CAM's gap can be far too wide: by 1 to 3 eV in the monoxides from MnO to NiO (Liu et al., 2020, J. Phys.: Condens. Matter 32, 015502). In our tests it is 0.7 eV too wide in TiO₂, whose shell is empty, and in LiCoO₂, whose cobalt has no moment, it is 6.5 eV where HSE06 gives 4.2.", "The study in r²SCAN has these doubts. At a charge of +2, but for the move of the valence-band top to HSE06's, holes are bound hardly more deeply than in the perfect crystal, if at all, and may lie on the host. So that charge isn't counted. Whether a charge more positive than 0 is stable isn't known, since that turns on an energy that this method can't give. The hybrid started only from its structures, so a level beside a charge of +2 isn't settled here either.", "At a charge of +2, some of the holes are in a bond between the host's own O atoms. In DD-RSH-CAM the lowest such bond that we found in the perfect crystal, calculated likewise, has its own level (+2/0) 1.04 eV above the valence-band top. The defect's state in DD-RSH-CAM lies 0.11 eV higher than it would with such holes in such bonds far away, so they are taken as the host's, and that method counts no charge from +2 up. Whether a charge more positive than 0 is stable isn't known.", "At each structure's end our DFT code searched for a lower electronic state, with the net spin free. The atoms were held in that search, so it can miss a state that is lower only once they have moved. For the states that count it found none more than 0.03 eV lower.", "With r²SCAN, VASP also relaxed the states that are stable or nearly so in a larger supercell, of 130 atoms whose images lie 12.4 Å apart, and corrected them likewise. That changed their energies by −0.35 eV at +2, −0.02 eV at +1 and 0.00 eV at 0. DD-RSH-CAM wasn't run in that cell, and its energies at those charges are given the same changes. A still larger cell might move a level by up to as much again, either way. Any other charge takes the change of the nearest one that was repeated without a trapped carrier. Where its own hole is spread and not trapped, that state takes the change of the one without it.", "As the Fermi level rises through the gap, the defect's charge seems to go from +2 to 0. (+2/0) isn't settled, and came out 0.99 eV above the valence-band top and 3.28 eV below the conduction-band bottom. It takes more than one electron at once (negative U), and there the charge +1 lies 0.20 eV higher. No negative state was found to be stable in the gap.", "Counting from the valence-band top, the study from r²SCAN's energies, in HSE06's gap of 3.3 eV, has (+2/0) at 0.20 eV. That puts (+2/0) 3.13 eV below HSE06's conduction-band bottom. Not all of that study's levels are settled.", "At a charge of 0, it has 12 O at 2.80 Å and 7 Ti at 3.40 Å, where Sr had 12 O at 2.76 Å and 7 Ti at 3.38 Å. At a charge of +2, it has 12 O at 2.52 to 2.93 Å, where Sr had 12 O at 2.76 Å, and one O atom has moved 1.2 Å off its site, and two O have formed a bond of 1.45 Å.", "The defect's own relaxation in DD-RSH-CAM gained 0.24 eV at +2, 0.14 eV at +1 and 0.00 eV at 0.", "The following capture's numbers are only for information, and aren't settled, since one of its two states isn't counted as stable. At a charge of +2 the defect can capture an electron from the conduction-band bottom, which frees 3.08 eV. Its luminescence isn't settled, since a carrier has a wide orbital, which in so small a cell gains too much by exchange with itself, so these numbers are only for information. The atoms then move, by 6.0 amu^½ Å in mass-weighted distance, and give 3.72 eV to phonons, which is more than that, so it gives off no light. Of that relaxation, 0.28 eV is the correction for the cell's size, mostly for the ions' polarisation beyond it. The motion and its forces are only those within the cell. Any error in DD-RSH-CAM's gap passes into these energies. So this capture's relaxation may include a step from one well to another, which one pair of parabolas doesn't describe, and no phonon energy, Huang–Rhys factor, barrier or width is given. This capture is at the level (+2/+1), 1.19 eV above the valence-band top and 3.08 eV below the conduction-band bottom. That isn't among the levels above, since the state at a charge of +1 misses being stable by 0.20 eV where it comes nearest. In that state, with one unpaired electron and 72% of the atoms' spin on one O, it has 12 O at 2.77 to 2.82 Å and 2 Ti at 3.37 Å, where Sr had 12 O at 2.76 Å and 2 Ti at 3.38 Å."]}, "run_times": ["HSE06 single point, with a search for lower states, in our DFT code, 2 runs (60 atoms): 207 to 440 s each on 8 vCPUs (AMD EPYC, Intel Xeon).", "HSE06 relaxation, with a search for lower states, in our DFT code, 5 runs (60 atoms): 83 to 1,432 s each on 8 vCPUs (AMD EPYC, Intel Xeon).", "HSE06 band edges of the host in our DFT code (5 atoms): 6 s on 16 vCPUs (AMD EPYC).", "DD-RSH-CAM single point, with a search for lower states, in our DFT code, 2 runs (60 atoms): 386 to 568 s each on 8 vCPUs (AMD EPYC).", "DD-RSH-CAM relaxation, with a search for lower states, in our DFT code, 5 runs (60 atoms): 120 to 1,845 s each on 8 vCPUs (AMD EPYC, Intel Xeon).", "DD-RSH-CAM band edges of the host in our DFT code (5 atoms): 7 s on 16 vCPUs (AMD EPYC).", "HSE06 single point of a reference in our DFT code, 2 runs (1 atoms): 17 to 19 s each on 8 vCPUs (AMD EPYC).", "r²SCAN single point, with a search for lower states, in our DFT code, 3 runs (60 atoms): 43 to 68 s each on 8 vCPUs (AMD EPYC).", "r²SCAN single point of a reference in our DFT code, 2 runs (1 atoms): 2 to 3 s each on 8 vCPUs (AMD EPYC)."]}